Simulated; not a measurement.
{"formula": "TcBr4", "space_group": "Pbca", "property": "orbital make-up of the electronic states", "method": {"name": "r²SCAN+rVV10, with Löwdin's projections of the states", "program": "our DFT code", "known_error": "In our tests on 61 crystals, our DFT code and VASP agreed within 0.05 eV on a centre and 1 point on a share nine times in ten, but another choice of orbitals often changes a share by 10 to 60% of itself, and typically moves a centre by 0.1 eV, or by 0.3 for an early metal's d and 0.7 for a metal's p."}, "notes": ["Our DFT code projects the states on free atoms' orbitals, made orthogonal by Löwdin's method, and our own script averages over energy, so counts and shares are approximate.", "A shell's centre is the mean energy of the middle 80% of its filled states, over all its element's atoms, and its marks are the means around their 10% and 90% points. Its count includes its share of the bonds, so a formally empty shell has one too.", "Energies are from the valence-band top, and states are counted down to −12 eV, or −17 for Br 4p. A shell may have gaps between its marks, so its centre is a mean and needn't be a level. Weight in a distant band can pull a mark far out, and the centre too.", "The shares of the highest filled and the lowest empty state are means over any states that are degenerate with them. Those within 0.3 eV can differ, since a flatter band nearby can outweigh that state.", "The rest of the states lies in shells that aren't named, such as most elements' outer s, or in no orbital, as between the atoms. Most metals' empty p shells aren't projected on, so their neighbours' counts and shares take in part of that weight.", "These states are calculated without spin–orbit coupling, which would split Br 4p.", "The remaining notes are on the crystal's structure and ground state.", "Without a U, the gap in r²SCAN+rVV10 of a compound with moments on an open d shell can be several times too narrow.", "r²SCAN+rVV10 can choose the wrong magnetic order, or give one to a crystal that really has none."], "structure": {"cell": {"a": 6.346, "b": 12.217, "c": 14.816}, "sites": [["Tc", "8c", 0.0947, 0.1295, 0.1787], ["Br", "8c", 0.0567, 0.7496, 0.9315], ["Br", "8c", 0.0776, 0.7466, 0.1915], ["Br", "8c", 0.2329, 0.5122, 0.309], ["Br", "8c", 0.2461, 0.0081, 0.0687]], "relaxed_in": "r²SCAN+rVV10", "starting_structure": "a measured one from the Crystallography Open Database"}, "values": {"filled_shells": {"Tc 4d": {"electrons_per_atom": 5.4, "centre_eV": -2.81, "lower_mark_eV": -4.5, "upper_mark_eV": -0.3}, "Br 4p": {"electrons_per_atom": 5.2, "centre_eV": -2.27, "lower_mark_eV": -4.4, "upper_mark_eV": -0.5}}, "shares_within_0.3_eV_of_the_valence_band_top_percent": {"Br 4p": 71, "Tc 4d": 28, "the rest": 1}, "shares_within_0.3_eV_of_the_conduction_band_bottom_percent": {"Tc 4d": 74, "Br 4p": 24, "the rest": 2}, "shares_of_the_highest_filled_state_percent": {"Br 4p": 72, "Tc 4d": 27, "the rest": 1}, "shares_of_the_lowest_empty_state_percent": {"Tc 4d": 74, "Br 4p": 23, "the rest": 3}}, "ground_state": {"method": "r²SCAN+rVV10", "program": "our DFT code", "energy_above_hull_meV_per_atom": 0, "magnetic_order": "antiferromagnetic"}, "run_times": {"this_property": ["Our DFT code, r²SCAN+rVV10 single point with density of states (80 atoms, 3×3×3 k-mesh, 100-point k-mesh for the density of states, spin-polarised): 41 min on 16 vCPUs (AMD EPYC)."]}}